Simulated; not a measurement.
{"material": "GaSe-type Ga₂SSe (Se–Ga–Ga–S from the bottom) on SnS₂, antiparallel", "series": ["One layer on SnS₂, antiparallel, on a common lattice: the upper layer changes", "GaSe-type Ga₂SSe (Se–Ga–Ga–S from the bottom) on one layer, antiparallel, on a common lattice: the lower layer changes"], "method": "Plane-wave PAW DFT in VASP, with static nuclei and a dipole correction, for a free-standing stack. It's relaxed in r²SCAN+rVV10 at 480 eV and 12×12 k-points, and again in each of rev-vdW-DF2, optB86b-vdW and LDA, on that method's own lattice. The layers are strained to one lattice, at which their tensions cancel, so there is no moiré. HSE06-D3(BJ) gives single points on the r²SCAN+rVV10 structures, at 350 eV and 9×9 k-points. Levels are generalised Kohn–Sham ones, on the mesh and the lines of symmetry, or for HSE06 on its mesh and at the main method's edges and valleys. Spin–orbit coupling is left out unless it's named, and starts with spin were tried in r²SCAN+rVV10. Each layer's type of structure is assumed, and it may never have been made in that form. The whole upper layer is shifted along the cell's long diagonal, and at each shift only its mean place in the plane is held. Each stacking keeps its symmetry, which in the hollows is threefold. Barriers and stresses are read from a Fourier series through those energies and slopes. Real bilayers switch by moving their walls, so the barrier gives no coercive field. The FFT grids are set by hand, so that compared runs share them, and VASP warns wherever one is under its accurate size.", "definitions": "In the eclipsed stacking the facing anions lie over each other, and the hollow ones are a third and two thirds of the cell's long diagonal from it. A stacking's letters are its planes' sites from the bottom, with capitals for the anions and a space between layers. Two layers are parallel if the sites run the same way from the first plane of each to its second. The binding energy is against the layers alone on the same lattice, per area of one interface, and a spacing is between the facing planes of atoms. The potential's step is the electrostatic potential in the vacuum above less that below, and so is positive where the dipole points up. An electron's vacuum level is that much higher below than above. The polarisation is the dipole per area, which is ε₀ times the step. The moved electrons are those that cross the middle of a gap as the layers are put together.", "known_errors": ["Against measurements, r²SCAN+rVV10's mean absolute error, as a share of their mean, is 16% for the steps of BN's and four dichalcogenides' parallel stacks of 2 to 6 layers (chiefly Wang et al., arXiv:2108.07659, and Cao et al., arXiv:2407.20303; 14 values, mostly too low; 18% in changes between like cases, with 13 of 16 the right way; mark met); 2.8% for a BN bilayer's steps up to 1.7 GPa (arXiv:2609.30491; 5 values, mostly too high; 13% in changes between like cases, with 10 of 10 the right way; mark met); 6% for the splittings at K between the layers of WSe₂ (2 values; 36% in changes between like cases, with 1 of 1 the right way; mark met); 7% for bilayers' shear modes (10 values, mostly too low; 29% in changes between like cases, with 4 of 4 the right way; mark met); 6% for their breathing modes (7 values, mostly too low; 48% in changes between like cases, with 5 of 5 the right way; mark met); 51% for a shear wall's width in WS₂ (Weston et al., arXiv:1911.12664, who don't define it; 1 value, too high; mark missed); 0.3% for hexagonal layers' lattice constants, against their bulk crystals' (11 values, mostly too high; 2.2% in changes between like cases, with 53 of 53 the right way; mark met); 1.6% for the distances between layers' middles, against their bulk crystals' (13 values, mostly too high; 3.4% in changes between like cases, with 67 of 67 the right way; mark met). The marks are our own, and were set beforehand.", "Barriers and binding energies weren't checked against measurements. In an early sample of these bilayers, the bridge's energy differs from the RPA's by 6% (40 cases, and 30% at worst) in r²SCAN+rVV10, and by 77% (40 cases, mostly above, and 124% at worst) in HSE06-D3(BJ). Neither the RPA nor HSE06-D3(BJ) has its own spacings, on which that energy depends steeply.", "The LDA has no long-range dispersion. Its binding energies in an early sample of bilayers differ from r²SCAN+rVV10's by 34% (144 cases, mostly below, and 50% at worst).", "In an early sample, Quantum ESPRESSO differs from VASP by 7% (47 cases, mostly below, and at worst −9.9 against +1.9 mV) in the step, and 11% (56 cases, mostly below, and 18% at worst) in the bridge's energy. Each such percentage is the sum of the differences' sizes over the sum of the values'. A later case can differ by more than the sample's worst.", "A Janus layer's own step differs between the codes through Quantum ESPRESSO's potentials, which were made for PBE. In one MoSSe layer its step is 11% under VASP's with PseudoDojo's and 5% over with SG15's, while harder potentials move VASP's by under 2%.", "Band edges and gaps weren't checked against measurements. These methods' gaps, HSE06's included, are usually under a free layer's quasiparticle gap."], "layers_from_the_bottom": [{"layer": "SnS₂", "structure": "octahedral (T)", "r²SCAN+rVV10": {"own_lattice_constant_A": 3.655, "strain_percent": 0.13, "size_of_its_own_step_V": 0.0}}, {"layer": "GaSe-type Ga₂SSe (Se–Ga–Ga–S from the bottom)", "structure": "of GaSe's type", "r²SCAN+rVV10": {"own_lattice_constant_A": 3.664, "strain_percent": -0.12, "size_of_its_own_step_V": 0.216}}], "symmetry": "The two hollow stackings aren't related by symmetry, so they can differ in energy, and their dipoles needn't be opposite.", "lattice_constant_A": {"r²SCAN+rVV10": 3.66, "rev-vdW-DF2": 3.685, "optB86b-vdW": 3.677, "LDA": 3.62}, "binding_energy_in_the_lower_hollow_meV_per_A2": {"r²SCAN+rVV10": 15.52, "LDA": 10.16}, "stackings": {"first hollow": {"sites": "AbC AccA", "spacing_A": {"r²SCAN+rVV10": 3.19, "rev-vdW-DF2": 3.078, "optB86b-vdW": 3.088, "LDA": 2.953}, "potential's_step_mV": {"r²SCAN+rVV10": -144.5, "rev-vdW-DF2": -110.8, "optB86b-vdW": -123.1, "LDA": -68.1, "HSE06-D3(BJ)": -165.8}, "upward_force_left_on_the_upper_layer_eV_per_A_per_cell": {"HSE06-D3(BJ)": -0.085}, "electrons_moved_up_1e12_per_cm2": {"r²SCAN+rVV10": [-2.53]}, "shear_mode_of_rigid_layers_per_cm": {"r²SCAN+rVV10": 16.5, "rev-vdW-DF2": 17.4, "optB86b-vdW": 17.3, "LDA": 18.8}, "breathing_mode_of_rigid_layers_per_cm": {"r²SCAN+rVV10": 29.6, "rev-vdW-DF2": 30.4, "optB86b-vdW": 30.2, "LDA": 31.4}, "gap_eV": {"r²SCAN+rVV10": 0.977, "rev-vdW-DF2": 0.663, "rev-vdW-DF2 with spin–orbit coupling": 0.646, "optB86b-vdW": 0.692, "LDA": 0.691, "HSE06": 1.462}, "valence_and_conduction_edges_against_the_vacuum_above_eV": {"r²SCAN+rVV10": [-6.3, -5.323], "rev-vdW-DF2": [-6.245, -5.582], "rev-vdW-DF2 with spin–orbit coupling": [-6.225, -5.579], "optB86b-vdW": [-6.22, -5.528], "LDA": [-6.169, -5.478], "HSE06": [-6.586, -5.124]}, "their_places": {"r²SCAN+rVV10": ["0.24 of the way from Γ to K, with 7% and 93% on the layers from the bottom", "M, with 97% and 3% on the layers from the bottom"], "rev-vdW-DF2 with spin–orbit coupling": ["0.25 of the way from Γ to K, with 9% and 91% on the layers from the bottom", "M, with 96% and 4% on the layers from the bottom"], "HSE06": ["0.24 of the way from Γ to K, with 7% and 93% on the layers from the bottom", "M, with 98% and 2% on the layers from the bottom"]}}, "second hollow": {"sites": "AbC BaaB", "energy_over_the_first_hollow_meV_per_cell": {"r²SCAN+rVV10": 6.61, "optB86b-vdW": 8.55, "LDA": 12.61, "HSE06-D3(BJ)": 8.42}, "spacing_A": {"r²SCAN+rVV10": 3.224, "rev-vdW-DF2": 3.121, "optB86b-vdW": 3.128, "LDA": 3.0}, "potential's_step_mV": {"r²SCAN+rVV10": -198.6, "rev-vdW-DF2": -198.3, "optB86b-vdW": -206.5, "LDA": -171.8, "HSE06-D3(BJ)": -209.3}, "upward_force_left_on_the_upper_layer_eV_per_A_per_cell": {"HSE06-D3(BJ)": -0.083}, "electrons_moved_up_1e12_per_cm2": {"r²SCAN+rVV10": [-0.77]}, "shear_mode_of_rigid_layers_per_cm": {"r²SCAN+rVV10": 14.9, "rev-vdW-DF2": 15.4, "optB86b-vdW": 15.4, "LDA": 16.2}, "breathing_mode_of_rigid_layers_per_cm": {"r²SCAN+rVV10": 28.5, "rev-vdW-DF2": 29.0, "optB86b-vdW": 29.0, "LDA": 28.9}, "gap_eV": {"r²SCAN+rVV10": 0.901, "rev-vdW-DF2": 0.553, "rev-vdW-DF2 with spin–orbit coupling": 0.534, "optB86b-vdW": 0.586, "LDA": 0.56, "HSE06": 1.403}, "valence_and_conduction_edges_against_the_vacuum_above_eV": {"r²SCAN+rVV10": [-6.31, -5.409], "rev-vdW-DF2": [-6.261, -5.709], "rev-vdW-DF2 with spin–orbit coupling": [-6.24, -5.707], "optB86b-vdW": [-6.235, -5.649], "LDA": [-6.192, -5.632], "HSE06": [-6.596, -5.193]}, "their_places": {"r²SCAN+rVV10": ["0.25 of the way from Γ to K, with 6% and 94% on the layers from the bottom", "M, with 99% and 1% on the layers from the bottom"], "rev-vdW-DF2 with spin–orbit coupling": ["0.25 of the way from Γ to K, with 8% and 92% on the layers from the bottom", "M, with 98% and 2% on the layers from the bottom"], "HSE06": ["0.24 of the way from Γ to K, with 6% and 94% on the layers from the bottom", "M, with 99% and 1% on the layers from the bottom"]}}, "bridge": {"sites": "midway between the hollows", "energy_over_the_first_hollow_meV_per_cell": {"r²SCAN+rVV10": 16.92, "LDA": 21.56, "HSE06-D3(BJ)": 25.19}, "spacing_A": {"r²SCAN+rVV10": 3.319, "LDA": 3.115}, "potential's_step_mV": {"r²SCAN+rVV10": -180.1, "LDA": -132.7, "HSE06-D3(BJ)": -195.3}, "upward_force_left_on_the_upper_layer_eV_per_A_per_cell": {"HSE06-D3(BJ)": -0.081}}, "eclipsed": {"sites": "AbC CbbC", "energy_over_the_first_hollow_meV_per_cell": {"r²SCAN+rVV10": 68.74, "optB86b-vdW": 74.89, "LDA": 66.67, "HSE06-D3(BJ)": 107.04}, "spacing_A": {"r²SCAN+rVV10": 3.848, "rev-vdW-DF2": 3.755, "optB86b-vdW": 3.751, "LDA": 3.71}, "potential's_step_mV": {"r²SCAN+rVV10": -207.0, "rev-vdW-DF2": -209.9, "optB86b-vdW": -218.3, "LDA": -181.8, "HSE06-D3(BJ)": -217.0}, "upward_force_left_on_the_upper_layer_eV_per_A_per_cell": {"HSE06-D3(BJ)": -0.071}}}, "sliding_between_the_hollows": {"change_in_the_step_from_the_first_to_the_second_mV": {"r²SCAN+rVV10": -54.1, "rev-vdW-DF2": -87.5, "optB86b-vdW": -83.4, "LDA": -103.7, "HSE06-D3(BJ)": -43.5}, "half_the_change_in_polarisation_pC_per_m": {"r²SCAN+rVV10": 0.239, "rev-vdW-DF2": 0.387, "optB86b-vdW": 0.369, "LDA": 0.459, "HSE06-D3(BJ)": 0.193}, "methods_agree_on_that_change's_sign": "yes", "methods_agree_on_the_lower_hollow": "yes", "barrier_from_the_lower_hollow_meV_per_cell": {"r²SCAN+rVV10": 17.22, "LDA": 22.38}, "barrier_from_the_lower_hollow_meV_per_A2": {"r²SCAN+rVV10": 1.484, "LDA": 1.973}, "barrier_from_the_higher_hollow_meV_per_cell": {"r²SCAN+rVV10": 10.6, "LDA": 9.77}, "largest_shear_stress_out_of_the_lower_hollow_MPa": {"r²SCAN+rVV10": 314.0, "optB86b-vdW": 359.0, "LDA": 415.0}}, "r²SCAN+rVV10_along_the_long_diagonal": {"shift_from_the_eclipsed_stacking_A": [0.0, 1.057, 2.113, 2.641, 3.17, 3.698, 4.226, 5.283], "energy_meV_per_cell": [68.74, 43.61, 0.0, 8.74, 16.92, 13.33, 6.61, 45.06], "spacing_A": [3.848, 3.568, 3.19, 3.256, 3.319, 3.286, 3.224, 3.582], "potential's_step_mV": [-207.0, -190.4, -144.5, -158.0, -180.1, -194.1, -198.6, -200.6]}, "r²SCAN+rVV10_structure_in_the_first_hollow": {"cell_A": [[3.1695, -1.8299, 0.0], [3.1695, 1.8299, 0.0], [0.0, 0.0, 25.0]], "fractional_positions": {"S": "0.0000 0.0000 0.2834; 0.6667 0.6667 0.4007; 0.0000 0.0000 0.7153", "Sn": "0.3333 0.3333 0.3420", "Se": "0.0000 0.0000 0.5283", "Ga": "0.6667 0.6667 0.5764; 0.6667 0.6667 0.6738"}}, "run_times": ["r²SCAN+rVV10 relaxation in VASP, 10 runs (3 to 4 atoms): 57 to 804 s each on 8 vCPUs (AMD EPYC, Intel Xeon).", "r²SCAN+rVV10 relaxation in VASP, 10 runs (4 to 7 atoms): 542 to 1,334 s each on 16 vCPUs (AMD EPYC, Intel Xeon).", "r²SCAN+rVV10 single point and bands in VASP, 2 runs (7 atoms): 388 to 1,133 s each on 32 vCPUs (AMD EPYC, Intel Xeon).", "r²SCAN+rVV10 single points in VASP, 2 runs (7 atoms): 896 to 1,046 s each on 16 vCPUs (AMD EPYC).", "rev-vdW-DF2 relaxation in VASP, 13 runs (3 to 7 atoms): 33 to 376 s each on 8 vCPUs (AMD EPYC, Intel Xeon).", "rev-vdW-DF2 relaxation in VASP, 5 runs (7 atoms): 272 to 356 s each on 16 vCPUs (AMD EPYC).", "rev-vdW-DF2 single point and bands in VASP, 2 runs (7 atoms): 141 to 143 s each on 16 vCPUs (AMD EPYC).", "rev-vdW-DF2 single point and bands with spin–orbit coupling in VASP, 2 runs (7 atoms): 552 to 914 s each on 32 vCPUs (AMD EPYC).", "rev-vdW-DF2 single points in VASP, 2 runs (7 atoms): 407 to 618 s each on 8 vCPUs (AMD EPYC).", "optB86b-vdW relaxation in VASP, 13 runs (3 to 7 atoms): 36 to 438 s each on 8 vCPUs (AMD EPYC, Intel Xeon).", "optB86b-vdW relaxation in VASP, 5 runs (7 atoms): 260 to 383 s each on 16 vCPUs (AMD EPYC).", "optB86b-vdW single point and bands in VASP, 2 runs (7 atoms): 93 to 141 s each on 16 vCPUs (AMD EPYC).", "optB86b-vdW single points in VASP, 2 runs (7 atoms): 634 to 685 s each on 8 vCPUs (AMD EPYC).", "LDA relaxation in VASP, 13 runs (3 to 7 atoms): 16 to 228 s each on 8 vCPUs (AMD EPYC, Intel Xeon).", "LDA relaxation in VASP, 5 runs (7 atoms): 230 to 385 s each on 16 vCPUs (AMD EPYC).", "LDA single point and bands in VASP, 2 runs (7 atoms): 186 to 357 s each on 16 vCPUs (AMD EPYC).", "LDA single points in VASP, 2 runs (7 atoms): 452 to 905 s each on 8 vCPUs (AMD EPYC).", "HSE06-D3(BJ) single point in VASP, 4 runs (7 atoms): 1,368 to 2,719 s each on 32 vCPUs (AMD EPYC, Intel Xeon).", "r²SCAN+rVV10 single points with spin in VASP, 2 runs (7 atoms): 689 to 873 s each on 16 vCPUs (AMD EPYC).", "r²SCAN+rVV10 single points of the layers, together and alone, in VASP, 2 runs (7 atoms): 247 to 414 s each on 16 vCPUs (AMD EPYC).", "r²SCAN+rVV10 relaxation in VASP (7 atoms): 624 s on 32 vCPUs (AMD EPYC)."]}